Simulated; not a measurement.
{"formula": "Rb2Ca2Si3O9", "space_group": "Pc", "property": "Raman spectrum", "method": {"name": "harmonic modes at Γ, from force constants, Born charges and Raman tensors by perturbation theory in r²SCAN, with Placzek's formula for a powder's areas at 532 nm and 300 K, off resonance", "program": "The DFT code, with our own scripts for the modes, their symmetries and their areas", "known_error": "In our tests on 40 insulators, half of 110 measured Raman lines were met within 1.4%, and nine in ten within 7%; the line of largest area was the one that is measured strongest in 8 of 10 crystals (whose spectra we took from memory), and no efficiency was set against a measured one."}, "notes": ["Strongest means of largest area. Widths aren't calculated, and a narrow line may stand taller.", "Only a few kinds of bond are examined in naming a mode's motion, so it may also stretch others.", "Stability away from Γ wasn't calculated.", "The remaining notes are on the crystal's structure and ground state.", "The gap in r²SCAN is typically 20 to 30% too narrow, by our tests."], "caution": "Some of these results are doubtful; see the notes after them.", "values": {"lines_allowed_by_symmetry": 93, "strongest_line_cm-1": 653, "strongest_line_percent_of_area": 10, "strongest_line_efficiency_1e-9_per_cm_per_sr": 7.0, "total_efficiency_1e-9_per_cm_per_sr": 72, "lines": [{"frequency_cm-1": 43, "symmetry": "A″", "area_percent_of_strongest": null, "kinetic_energy_and_motion": "Rb 79%, O 15%"}, {"frequency_cm-1": 44, "symmetry": "A′", "area_percent_of_strongest": null, "kinetic_energy_and_motion": "Rb 76%"}, {"frequency_cm-1": 55, "symmetry": "A′", "area_percent_of_strongest": 33, "kinetic_energy_and_motion": "Rb 80%"}, {"frequency_cm-1": 56, "symmetry": "A″", "area_percent_of_strongest": 7, "kinetic_energy_and_motion": "Rb 79%, O 16%"}, {"frequency_cm-1": 65, "symmetry": "A′", "area_percent_of_strongest": 8, "kinetic_energy_and_motion": "Rb 67%, O 24%"}, {"frequency_cm-1": 68, "symmetry": "A″", "area_percent_of_strongest": 3, "kinetic_energy_and_motion": "Rb 78%"}, {"frequency_cm-1": 72, "symmetry": "A″", "area_percent_of_strongest": 6, "kinetic_energy_and_motion": "Rb 80%"}, {"frequency_cm-1": 83, "symmetry": "A′", "area_percent_of_strongest": 5, "kinetic_energy_and_motion": "Rb 83%"}, {"frequency_cm-1": 83, "symmetry": "A″", "area_percent_of_strongest": 1, "kinetic_energy_and_motion": "Rb 68%, O 26%"}, {"frequency_cm-1": 85, "symmetry": "A″", "area_percent_of_strongest": 7, "kinetic_energy_and_motion": "Rb 61%, O 26%"}, {"frequency_cm-1": 88, "symmetry": "A′", "area_percent_of_strongest": 4, "kinetic_energy_and_motion": "Rb 69%, O 18%"}, {"frequency_cm-1": 98, "symmetry": "A″", "area_percent_of_strongest": 6, "kinetic_energy_and_motion": "O 49%, Rb 42%"}, {"frequency_cm-1": 98, "symmetry": "A′", "area_percent_of_strongest": 11, "kinetic_energy_and_motion": "O 56%, Rb 22%"}, {"frequency_cm-1": 99, "symmetry": "A′", "area_percent_of_strongest": 7, "kinetic_energy_and_motion": "Rb 64%, O 27%"}, {"frequency_cm-1": 107, "symmetry": "A′", "area_percent_of_strongest": 11, "kinetic_energy_and_motion": "O 48%, Ca 21%, Rb 20%"}, {"frequency_cm-1": 115, "symmetry": "A″", "area_percent_of_strongest": "<1", "kinetic_energy_and_motion": "O 56%, Ca 19%, Rb 15%"}, {"frequency_cm-1": 124, "symmetry": "A″", "area_percent_of_strongest": 2, "kinetic_energy_and_motion": "O 51%, Rb 18%, Ca 17%"}, {"frequency_cm-1": 127, "symmetry": "A′", "area_percent_of_strongest": 16, "kinetic_energy_and_motion": "O 59%, Rb 26%"}, {"frequency_cm-1": 131, "symmetry": "A″", "area_percent_of_strongest": 3, "kinetic_energy_and_motion": "O 53%, Rb 22%"}, {"frequency_cm-1": 135, "symmetry": "A′", "area_percent_of_strongest": 2, "kinetic_energy_and_motion": "O 66%, Ca 15%"}, {"frequency_cm-1": 140, "symmetry": "A″", "area_percent_of_strongest": 3, "kinetic_energy_and_motion": "O 62%, Ca 20%"}, {"frequency_cm-1": 141, "symmetry": "A′", "area_percent_of_strongest": 6, "kinetic_energy_and_motion": "O 47%, Ca 42%"}, {"frequency_cm-1": 158, "symmetry": "A″", "area_percent_of_strongest": "<1", "kinetic_energy_and_motion": "O 68%, Ca 17%"}, {"frequency_cm-1": 163, "symmetry": "A″", "area_percent_of_strongest": 6, "kinetic_energy_and_motion": "O 57%, Si 20%, Ca 18%"}, {"frequency_cm-1": 173, "symmetry": "A′", "area_percent_of_strongest": 2, "kinetic_energy_and_motion": "O 69%, Ca 21%"}, {"frequency_cm-1": 181, "symmetry": "A′", "area_percent_of_strongest": 3, "kinetic_energy_and_motion": "O 73%, Si 15%"}, {"frequency_cm-1": 187, "symmetry": "A″", "area_percent_of_strongest": 1, "kinetic_energy_and_motion": "O 52%, Ca 41%"}, {"frequency_cm-1": 194, "symmetry": "A″", "area_percent_of_strongest": "<1", "kinetic_energy_and_motion": "O 66%, Si 16%"}, {"frequency_cm-1": 200, "symmetry": "A′", "area_percent_of_strongest": "<1", "kinetic_energy_and_motion": "O 53%, Ca 29%, Si 18%"}, {"frequency_cm-1": 214, "symmetry": "A′", "area_percent_of_strongest": 10, "kinetic_energy_and_motion": "O 59%, Ca 27%"}, {"frequency_cm-1": 222, "symmetry": "A″", "area_percent_of_strongest": 4, "kinetic_energy_and_motion": "Ca 52%, O 40%"}, {"frequency_cm-1": 236, "symmetry": "A′", "area_percent_of_strongest": 12, "kinetic_energy_and_motion": "O 60%, Ca 25%"}, {"frequency_cm-1": 237, "symmetry": "A″", "area_percent_of_strongest": 3, "kinetic_energy_and_motion": "Ca 46%, O 39%"}, {"frequency_cm-1": 246, "symmetry": "A″", "area_percent_of_strongest": 11, "kinetic_energy_and_motion": "O 56%, Ca 29%"}, {"frequency_cm-1": 249, "symmetry": "A′", "area_percent_of_strongest": 28, "kinetic_energy_and_motion": "O 49%, Ca 44%"}, {"frequency_cm-1": 252, "symmetry": "A′", "area_percent_of_strongest": 14, "kinetic_energy_and_motion": "Ca 50%, O 41%"}, {"frequency_cm-1": 262, "symmetry": "A″", "area_percent_of_strongest": 6, "kinetic_energy_and_motion": "O 49%, Ca 41%"}, {"frequency_cm-1": 268, "symmetry": "A″", "area_percent_of_strongest": 8, "kinetic_energy_and_motion": "O 53%, Ca 35%"}, {"frequency_cm-1": 269, "symmetry": "A′", "area_percent_of_strongest": 16, "kinetic_energy_and_motion": "Ca 53%, O 38%"}, {"frequency_cm-1": 287, "symmetry": "A″", "area_percent_of_strongest": 9, "kinetic_energy_and_motion": "O 51%, Ca 34%"}, {"frequency_cm-1": 291, "symmetry": "A′", "area_percent_of_strongest": 5, "kinetic_energy_and_motion": "Ca 52%, O 41%"}, {"frequency_cm-1": 296, "symmetry": "A″", "area_percent_of_strongest": 10, "kinetic_energy_and_motion": "Ca 50%, O 47%"}, {"frequency_cm-1": 301, "symmetry": "A′", "area_percent_of_strongest": 2, "kinetic_energy_and_motion": "O 67%, Ca 19%"}, {"frequency_cm-1": 315, "symmetry": "A′", "area_percent_of_strongest": 16, "kinetic_energy_and_motion": "O 46%, Ca 41%"}, {"frequency_cm-1": 316, "symmetry": "A″", "area_percent_of_strongest": 3, "kinetic_energy_and_motion": "O 58%, Ca 29%"}, {"frequency_cm-1": 325, "symmetry": "A′", "area_percent_of_strongest": 58, "kinetic_energy_and_motion": "O 86%"}, {"frequency_cm-1": 328, "symmetry": "A″", "area_percent_of_strongest": 7, "kinetic_energy_and_motion": "O 79%"}, {"frequency_cm-1": 340, "symmetry": "A″", "area_percent_of_strongest": 6, "kinetic_energy_and_motion": "O 68%, Ca 20%"}, {"frequency_cm-1": 342, "symmetry": "A′", "area_percent_of_strongest": 26, "kinetic_energy_and_motion": "O 83%"}, {"frequency_cm-1": 363, "symmetry": "A′", "area_percent_of_strongest": 17, "kinetic_energy_and_motion": "O 86%"}, {"frequency_cm-1": 365, "symmetry": "A″", "area_percent_of_strongest": 19, "kinetic_energy_and_motion": "O 83%"}, {"frequency_cm-1": 393, "symmetry": "A″", "area_percent_of_strongest": 12, "kinetic_energy_and_motion": "O 82%"}, {"frequency_cm-1": 394, "symmetry": "A′", "area_percent_of_strongest": 12, "kinetic_energy_and_motion": "O 80%"}, {"frequency_cm-1": 404, "symmetry": "A″", "area_percent_of_strongest": 6, "kinetic_energy_and_motion": "O 80%, Si 17%"}, {"frequency_cm-1": 417, "symmetry": "A′", "area_percent_of_strongest": 10, "kinetic_energy_and_motion": "O 64%, Si 28%"}, {"frequency_cm-1": 428, "symmetry": "A′", "area_percent_of_strongest": 10, "kinetic_energy_and_motion": "O 69%, Si 24%"}, {"frequency_cm-1": 433, "symmetry": "A′", "area_percent_of_strongest": 16, "kinetic_energy_and_motion": "O 81%, Si 16%"}, {"frequency_cm-1": 445, "symmetry": "A″", "area_percent_of_strongest": 7, "kinetic_energy_and_motion": "O 63%, Si 31%"}, {"frequency_cm-1": 446, "symmetry": "A′", "area_percent_of_strongest": 12, "kinetic_energy_and_motion": "O 74%, Si 22%"}, {"frequency_cm-1": 455, "symmetry": "A″", "area_percent_of_strongest": 7, "kinetic_energy_and_motion": "O 78%, Si 19%"}, {"frequency_cm-1": 472, "symmetry": "A″", "area_percent_of_strongest": 5, "kinetic_energy_and_motion": "O 68%, Si 27%"}, {"frequency_cm-1": 481, "symmetry": "A″", "area_percent_of_strongest": 2, "kinetic_energy_and_motion": "O 64%, Si 34%"}, {"frequency_cm-1": 496, "symmetry": "A′", "area_percent_of_strongest": 4, "kinetic_energy_and_motion": "O 67%, Si 29%"}, {"frequency_cm-1": 506, "symmetry": "A′", "area_percent_of_strongest": 5, "kinetic_energy_and_motion": "O 71%, Si 26%"}, {"frequency_cm-1": 515, "symmetry": "A″", "area_percent_of_strongest": 8, "kinetic_energy_and_motion": "O 77%, Si 19%"}, {"frequency_cm-1": 521, "symmetry": "A″", "area_percent_of_strongest": 8, "kinetic_energy_and_motion": "O 74%, Si 22%"}, {"frequency_cm-1": 521, "symmetry": "A′", "area_percent_of_strongest": 3, "kinetic_energy_and_motion": "O 75%, Si 21%"}, {"frequency_cm-1": 537, "symmetry": "A″", "area_percent_of_strongest": 3, "kinetic_energy_and_motion": "O 75%, Si 22%"}, {"frequency_cm-1": 544, "symmetry": "A′", "area_percent_of_strongest": 5, "kinetic_energy_and_motion": "O 73%, Si 25%"}, {"frequency_cm-1": 653, "symmetry": "A″", "area_percent_of_strongest": 9, "kinetic_energy_and_motion": "O 61%, Si 38%"}, {"frequency_cm-1": 653, "symmetry": "A′", "area_percent_of_strongest": 100, "kinetic_energy_and_motion": "O 56%, Si 44%"}, {"frequency_cm-1": 666, "symmetry": "A″", "area_percent_of_strongest": 2, "kinetic_energy_and_motion": "O 62%, Si 37%"}, {"frequency_cm-1": 675, "symmetry": "A′", "area_percent_of_strongest": 46, "kinetic_energy_and_motion": "Si 58%, O 42%"}, {"frequency_cm-1": 695, "symmetry": "A′", "area_percent_of_strongest": 1, "kinetic_energy_and_motion": "Si 61%, O 38%"}, {"frequency_cm-1": 718, "symmetry": "A″", "area_percent_of_strongest": "<1", "kinetic_energy_and_motion": "Si 84%, O 16%; stretches Si–O"}, {"frequency_cm-1": 886, "symmetry": "A′", "area_percent_of_strongest": 2, "kinetic_energy_and_motion": "O 76%, Si 24%; stretches Si–O"}, {"frequency_cm-1": 904, "symmetry": "A″", "area_percent_of_strongest": 1, "kinetic_energy_and_motion": "O 77%, Si 23%; stretches Si–O"}, {"frequency_cm-1": 909, "symmetry": "A″", "area_percent_of_strongest": 2, "kinetic_energy_and_motion": "O 76%, Si 24%; stretches Si–O"}, {"frequency_cm-1": 915, "symmetry": "A′", "area_percent_of_strongest": 3, "kinetic_energy_and_motion": "O 73%, Si 27%; stretches Si–O"}, {"frequency_cm-1": 923, "symmetry": "A′", "area_percent_of_strongest": 10, "kinetic_energy_and_motion": "O 69%, Si 31%; stretches Si–O"}, {"frequency_cm-1": 936, "symmetry": "A″", "area_percent_of_strongest": 1, "kinetic_energy_and_motion": "O 66%, Si 34%; stretches Si–O"}, {"frequency_cm-1": 978, "symmetry": "A′", "area_percent_of_strongest": 8, "kinetic_energy_and_motion": "O 60%, Si 40%; stretches Si–O"}, {"frequency_cm-1": 981, "symmetry": "A″", "area_percent_of_strongest": 11, "kinetic_energy_and_motion": "O 75%, Si 25%; stretches Si–O"}, {"frequency_cm-1": 985, "symmetry": "A′", "area_percent_of_strongest": 36, "kinetic_energy_and_motion": "O 80%, Si 20%; stretches Si–O"}, {"frequency_cm-1": 986, "symmetry": "A″", "area_percent_of_strongest": 20, "kinetic_energy_and_motion": "O 78%, Si 22%; stretches Si–O"}, {"frequency_cm-1": 987, "symmetry": "A′", "area_percent_of_strongest": 82, "kinetic_energy_and_motion": "O 68%, Si 32%; stretches Si–O"}, {"frequency_cm-1": 997, "symmetry": "A″", "area_percent_of_strongest": 33, "kinetic_energy_and_motion": "O 56%, Si 44%; stretches Si–O"}, {"frequency_cm-1": 1013, "symmetry": "A′", "area_percent_of_strongest": 29, "kinetic_energy_and_motion": "O 60%, Si 40%; stretches Si–O"}, {"frequency_cm-1": 1018, "symmetry": "A″", "area_percent_of_strongest": 14, "kinetic_energy_and_motion": "O 57%, Si 43%; stretches Si–O"}, {"frequency_cm-1": 1023, "symmetry": "A′", "area_percent_of_strongest": 7, "kinetic_energy_and_motion": "O 55%, Si 45%; stretches Si–O"}, {"frequency_cm-1": 1034, "symmetry": "A″", "area_percent_of_strongest": 3, "kinetic_energy_and_motion": "O 76%, Si 24%; stretches Si–O"}, {"frequency_cm-1": 1042, "symmetry": "A′", "area_percent_of_strongest": 9, "kinetic_energy_and_motion": "O 80%, Si 20%; stretches Si–O"}, {"frequency_cm-1": 1069, "symmetry": "A″", "area_percent_of_strongest": 2, "kinetic_energy_and_motion": "O 61%, Si 39%; stretches Si–O"}], "optical_modes_by_where_symmetry_allows_them": {"Raman and infrared": "46A′ + 47A″"}, "mean_electronic_permittivity": 2.49}, "structure": {"cell": {"a": 6.605, "b": 7.408, "c": 12.115, "beta": 119.18}, "sites": [["Rb", "2a", 0, 0.0904, 0], ["Rb", "2a", 0.3882, 0.1597, 0.374], ["Ca", "2a", 0.4342, 0.3338, 0.6873], ["Ca", "2a", 0.9028, 0.4349, 0.4184], ["Si", "2a", 0.4357, 0.3625, 0.9572], ["Si", "2a", 0.6758, 0.0848, 0.1804], ["Si", "2a", 0.9907, 0.2433, 0.7246], ["O", "2a", 0.0368, 0.3232, 0.6161], ["O", "2a", 0.2493, 0.2144, 0.8533], ["O", "2a", 0.3017, 0.4933, 0.0067], ["O", "2a", 0.4525, 0.042, 0.6368], ["O", "2a", 0.5515, 0.4653, 0.8849], ["O", "2a", 0.6315, 0.2338, 0.0686], ["O", "2a", 0.7667, 0.1794, 0.3153], ["O", "2a", 0.8277, 0.3532, 0.7642], ["O", "2a", 0.896, 0.0334, 0.6861]], "relaxed_in": "r²SCAN", "starting_structure": "a calculated one from the Materials Project"}, "ground_state": {"method": "r²SCAN", "program": "dft", "energy_above_hull_meV_per_atom": 0, "magnetic_order": "none"}, "notes_on_the_results": {"notes": ["Its lines under 50 cm⁻¹ aren't counted among the strongest, in the shares or in the efficiencies. They lie close to the laser's own line, and their areas go nearly as the inverse square of an unsure frequency. As calculated, and in percent of the strongest line above 50 cm⁻¹, those areas are 9 at 43 and 7 at 44 cm⁻¹.", "The line at 987 cm⁻¹ is 82% as strong as the strongest, so a small error could make them change places.", "In the vibration at 653 cm⁻¹, with the largest move of an atom taken as 0.1 Å, the first-order changes of length include 0.00 to +0.10 Å for Si–O (1.60 to 1.67 Å long, and changing most at 1.66), −0.06 to 0.00 Å for Ca–O (2.20 to 2.37 Å long, and changing most at 2.31) and −0.10 to +0.02 Å for Rb–O (2.79 to 3.33 Å long, and changing most at 2.89).", "For the three strongest lines above 50 cm⁻¹, the sites with at least 15% of the kinetic energy are: Si2 (20%), Si1 (18%) and O2 (17%) in the A′ line at 653 cm⁻¹; O4 (20%), O5 (19%) and Si2 (17%) in the A′ line at 987 cm⁻¹; O5 (28%) and O8 (17%) in the A′ line at 325 cm⁻¹. An element's sites are numbered in the structure's order.", "Polar modes are given at their transverse frequencies, with only the Raman area that is scattered within about 15 cm⁻¹ of those. Their longitudinal and oblique waves scatter at other frequencies, up to 1089 cm⁻¹, and are left out of the lines, the total and the shares."]}, "run_times": {"this_property": ["r²SCAN DFPT Γ-point phonons, permittivity and Born charges with their ground state (32 atoms, 24 k-points, further k-points of its own for the field's response): 2.3 min on 16 vCPUs (AMD EPYC).", "r²SCAN DFPT Raman tensors and χ⁽²⁾ with their ground state (32 atoms, 18 k-points, further k-points of its own for the field's response): 2.1 min on 16 vCPUs (Intel Xeon).", "Together these used 70 vCPU-minutes."]}}